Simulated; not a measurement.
{"formula": "SrCaCu4", "space_group": "Immm", "property": "relaxed structure and formation energy", "method": {"name": "r²SCAN", "program": "dft", "known_error": "On alloys and other crystals with few anions or none in our tests, it missed measured formation enthalpies by 0.05 eV per atom and volumes by 1.5% on average. Its competing phases and elements may have used any of our builds. Put on one zero, their energies agreed within 0.13 meV per atom in nine of ten, but about one magnetic run in fifty ended in another state."}, "notes": ["A learned potential took the relaxation's first steps, and DFT finished it. No distortion of lower symmetry was looked for, except any that an order of spins or orbitals brings, so the crystal may be unstable against one.", "The hull is built from a list of measured and predicted phases of these elements, in the same method. Most of those were relaxed by a learned potential and then loosely by DFT, which in a few left the potential's cell as it was.", "In our tests the cohesive energies of 22 transition metals missed by 0.4 eV per atom on average, and a compound carries its elements' errors in proportion.", "The states at the Fermi level are averaged over about 0.1 eV.", "The formation energy is relative to fcc Sr (ferromagnetic in r²SCAN, unlike the real metal; the moments lower that metal by about 8 meV per Sr atom), fcc Ca and fcc Cu.", "Our list of phases has no other structure of this formula, so none was compared."], "structure": {"cell": {"a": 4.184, "b": 7.267, "c": 8.161}, "sites": [["Sr", "2a", 0, 0, 0], ["Ca", "2c", 0.5, 0.5, 0], ["Cu", "8l", 0, 0.3335, 0.2442]], "relaxed_in": "r²SCAN", "before_relaxation": {"source": "a calculated one from the Alexandria database", "space_group": "Immm", "cell": {"a": 4.231, "b": 7.4, "c": 8.115}, "sites": [["Sr", "2a", 0, 0, 0], ["Ca", "2c", 0.5, 0.5, 0], ["Cu", "8l", 0, 0.3344, 0.2433]]}}, "values": {"formation_energy_eV_per_atom": -0.044, "energy_above_hull_meV_per_atom": 57, "cohesive_energy_eV_per_atom": 3.29, "band_gap_eV": 0.0, "states_at_fermi_level_per_eV_per_atom": 0.38, "unenhanced_sommerfeld_coefficient_mJ_per_K2_per_mol_of_atoms": 0.89, "density_g_per_cm3": 5.11, "volume_Å3_per_atom": 20.68, "magnetic_order": "none", "dimensions_of_bonding": 3, "is_polar": false, "nearest_neighbours_Å": {"Cu–Cu": 2.42, "Ca–Cu": 3.13, "Sr–Cu": 3.14}, "neighbours": {"Sr": "12 Cu (4 at 3.14 and 8 at 3.19 Å)", "Ca": "12 Cu (8 at 3.13 and 4 at 3.20 Å)", "Cu": "3 Cu at 2.42 Å, 3 Ca (2 at 3.13 and 1 at 3.20 Å) and 3 Sr (1 at 3.14 and 2 at 3.19 Å)"}, "lowest_mixture_of_other_formulas": [{"formula": "CaCu5", "space_group": "P6/mmm", "share_of_atoms": 0.5, "formation_energy_eV_per_atom": -0.115, "structure_is_from": "the Materials Project"}, {"formula": "SrCu", "space_group": "P6_3/mmc", "share_of_atoms": 0.333, "formation_energy_eV_per_atom": -0.076, "structure_is_from": "the Materials Project"}, {"formula": "CaCu", "space_group": "P2_1/m", "share_of_atoms": 0.167, "formation_energy_eV_per_atom": -0.108, "structure_is_from": "the Materials Project"}], "energy_above_that_mixture_meV_per_atom": 57}, "notes_on_the_results": {"notes": ["The relaxed crystal is itself among the listed phases, one from Alexandria.", "No lower state came from starting with parallel spins."]}, "run_times": {"relaxation_and_ground_state": ["The learned potential PET-MAD, first guess at the structure, which DFT may not use (6 atoms): 12 s on 4 vCPUs (AMD EPYC).", "r²SCAN single point, 5 runs (6 atoms): from 8 s (288 k-points, light settings) to 16 s (768 k-points) on 4 vCPUs (AMD EPYC), summing to 56 s.", "r²SCAN relaxation, 2 runs (6 atoms): 11 s (768 k-points, 4 steps) and 13 s (375 k-points, 5 steps) on 16 vCPUs (AMD EPYC).", "r²SCAN single point with band energies (6 atoms, 360 k-points, bands at 282 k-points): 13 s on 16 vCPUs (AMD EPYC).", "Together these used 14 vCPU-minutes."]}}